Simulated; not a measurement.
{"series": "The resistivity of foreign atoms between the sites of Os2Al3", "what_changes": "the foreign element", "about": "These values are gathered from the members' own records, and the series may have further members that aren't given here. A pair of members is compared in the methods that have both. The methods disagree on it if two put it in opposite orders, each by more than any stated margin, and it's otherwise too close to tell if one is within that margin. Signs are counted likewise. A percentage is null where the mean size is within the margin. Agreement between methods doesn't show that they're right.", "quantities": [{"quantity": "the added resistivity in the dilute limit, in µΩ·cm per at.%, as a mean over directions", "methods_and_checks": ["The cold residual resistivity of a lone relaxed defect, by plane-wave PAW DFT, with no spin–orbit coupling. This method passed its lab check on elemental metals. The main method differed from the measured residual resistivities of 67 solutes and vacancies, in 12 elemental metals, by 30% on average, where our limit for passing is 35%. The 6 vacancies were off by a factor of 1.6 on average (5 too high), and the 12 solutes in cobalt by a factor of 1.6 on average (11 too low). The worst was a magnetic solute, too low by a factor of 4.9 in r²SCAN, but within a quarter in three other functionals. The main method differed from 6 less certain values, among them Ru's only two, by a factor of 2.3 on average. We found no measurement for Rh, Ir or a compound."], "members": [{"member": "N", "r²SCAN": 51.7, "PBEsol": 47.9, "RPBE": 50.2, "LAK": 52.8}, {"member": "O", "note": "Spin–orbit coupling, which these values lack, raises the small cell's by 15%.", "r²SCAN": 53.5, "PBEsol": 48.9, "RPBE": 51.1, "LAK": 58.1}, {"member": "Cl", "r²SCAN": 72.1, "PBEsol": 67.5, "RPBE": 70.2, "LAK": 73.2}], "agreement": {"margin": 0.1, "all methods": {"on_each_member's_sign": {"agree": 3, "disagree": 0}, "on_each_pair's_order": {"agree": 3, "disagree": 0}}, "PBEsol against r²SCAN": {"on_each_member's_sign": {"agree": 3, "disagree": 0}, "on_each_pair's_order": {"agree": 3, "disagree": 0}, "mean_difference": -4.33, "mean_absolute_difference_as_percent_of_the_mean_size": 7.3, "mean_absolute_difference_in_changes_between_members_as_percent_of_their_mean_size": 3.9}, "RPBE against r²SCAN": {"on_each_member's_sign": {"agree": 3, "disagree": 0}, "on_each_pair's_order": {"agree": 3, "disagree": 0}, "mean_difference": -1.93, "mean_absolute_difference_as_percent_of_the_mean_size": 3.3, "mean_absolute_difference_in_changes_between_members_as_percent_of_their_mean_size": 4.4}, "LAK against r²SCAN": {"on_each_member's_sign": {"agree": 3, "disagree": 0}, "on_each_pair's_order": {"agree": 3, "disagree": 0}, "mean_difference": 2.27, "mean_absolute_difference_as_percent_of_the_mean_size": 3.8, "mean_absolute_difference_in_changes_between_members_as_percent_of_their_mean_size": 17.2}}}]}